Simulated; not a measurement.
{"formula": "La12YAl3", "space_group": "P4/mmm", "property": "orbital make-up of the electronic states", "method": {"name": "r²SCAN, with Löwdin's projections of the states", "program": "our DFT code", "known_error": "In our tests on 61 crystals, our DFT code and VASP agreed within 0.05 eV on a centre and 1 point on a share nine times in ten, but another choice of orbitals often changes a share by 10 to 60% of itself, and typically moves a centre by 0.1 eV, or by 0.3 for an early metal's d and 0.7 for a metal's p."}, "notes": ["Our DFT code projects the states on free atoms' orbitals, made orthogonal by Löwdin's method, and our own script averages over energy, so counts and shares are approximate.", "A shell's centre is the mean energy of the middle 80% of its filled states, over all its element's atoms, and its marks are the means around their 10% and 90% points. Its count includes its share of the bonds, so a formally empty shell has one too.", "Energies are from the Fermi level, and states are counted down to −12 eV, or −17 for La 5d, Y 4d and Al 3p. A shell may have gaps between its marks, so its centre is a mean and needn't be a level. Weight in a distant band can pull a mark far out, and the centre too.", "Densities of states are of both spins, and are converged to about 5%, except beside narrow peaks and in dips. Those at the Fermi level are averaged over about 0.1 eV, so beside a steep edge they take in its tail.", "The rest of the states lies in shells that aren't named, such as most elements' outer s, or in no orbital, as between the atoms. Most metals' empty p shells aren't projected on, so their neighbours' counts and shares take in part of that weight.", "The d shells of La and Y are wide enough to take in part of the neighbours' states, so their weight in the filled states and at the Fermi level can be too high.", "The f shell of La is empty in the free atom, so its count is mixed in from other states, and its weight in the filled states and at the Fermi level depends much on the projection."], "structure": {"cell": {"a": 5.021, "c": 20.517}, "sites": [["La", "1a", 0, 0, 0], ["La", "1b", 0, 0, 0.5], ["La", "2g", 0, 0, 0.2583], ["La", "4i", 0, 0.5, 0.136], ["La", "4i", 0, 0.5, 0.3786], ["Y", "1c", 0.5, 0.5, 0], ["Al", "1d", 0.5, 0.5, 0.5], ["Al", "2h", 0.5, 0.5, 0.2578]], "relaxed_in": "r²SCAN", "starting_structure": "a calculated one from the Alexandria database"}, "values": {"filled_shells": {"La 5d": {"electrons_per_atom": 2.3, "centre_eV": -1.02, "lower_mark_eV": -2.8, "upper_mark_eV": -0.2}, "La 4f": {"electrons_per_atom": 0.1, "centre_eV": -0.7, "lower_mark_eV": -1.9, "upper_mark_eV": -0.1}, "Y 4d": {"electrons_per_atom": 1.8, "centre_eV": -0.8, "lower_mark_eV": -1.6, "upper_mark_eV": -0.2}, "Al 3p": {"electrons_per_atom": 2.1, "centre_eV": -1.19, "lower_mark_eV": -2.0, "upper_mark_eV": -0.4}}, "states_at_the_fermi_level_per_eV_per_atom": 1.23, "mean_states_per_eV_per_atom_in_ranges_from_the_fermi_level": {"−1.5 to 0 eV": 1.34, "−0.3 to 0 eV": 1.15, "0 to 0.3 eV": 1.31, "0 to 1.5 eV": 1.48}, "shares_at_the_fermi_level_percent": {"La 5d": 70, "Al 3p": 9, "La 4f": 8, "Y 4d": 6, "the rest": 7}, "states_at_the_fermi_level_per_eV_per_atom_of_its_element": {"La 5d": 1.15, "La 4f": 0.12, "Y 4d": 1.16, "Al 3p": 0.61}}, "ground_state": {"method": "r²SCAN", "program": "our DFT code", "energy_above_hull_meV_per_atom": 50, "magnetic_order": "none"}, "notes_on_the_results": {"notes": ["Within 1.5 eV of the Fermi level the density of states, per eV and atom and averaged over about 0.1 eV, is highest (2.09) at +1.20 eV. Within 1.5 eV of the Fermi level it is lowest (1.12) at −0.25 eV."]}, "run_times": {"this_property": ["Our DFT code, r²SCAN single point with density of states (16 atoms, 147 k-points, 676-point k-mesh for the density of states): 52 s on 16 vCPUs (AMD EPYC)."]}}